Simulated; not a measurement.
{"formula": "C18H28N2O9", "space_group": "C2", "property": "Bader charges", "method": {"name": "r²SCAN+rVV10, with Bader's analysis of the density", "program": "our DFT code", "known_error": "In our tests on over 100 crystals, our DFT code's and VASP's mean charges of an element differed by 0.01 e in the median, and by about 0.3 e at most, in perchlorates, where our DFT code's match a calculation with all the electrons."}, "notes": ["Sites are numbered by element in the order of the structure's list, and are given only where an element's atoms differ by 0.05 e or more.", "A Bader charge is not an oxidation state: in a salt it's usually smaller, and in an alloy it also counts how the atoms share the space.", "Our own script averages the atoms' charges, and gives any maximum of the density on a bond between two like atoms of a non-metal or metalloid to those atoms.", "The remaining notes are on the crystal's structure and ground state.", "In a crystal of molecules, the gap in r²SCAN+rVV10 was typically 35 to 45% narrower than by G₀W₀ in our tests."], "values": {"mean_charges_e": {"C": 0.2, "H": 0.28, "O": -1.0, "N": -1.16}, "charges_of_unlike_sites_e": {"C1": -0.05, "C2": 1.75, "C3": -0.05, "C4": -0.05, "C5": -0.04, "C6": 0.02, "C7": -0.05, "C8": -0.03, "C9": 0.3, "H1": 0.04, "H2": 0.05, "H3": 0.6, "H4": 0.04, "H5": 0.05, "H6": 0.52, "H7": 0.04, "H8": 0.64, "H9": 0.64, "H10": 0.11, "H11": 0.06, "H12": 0.5, "H13": 0.05, "H14": 0.51, "O1": -1.21, "O2": -1.27, "O3": -1.28, "O4": -0.69, "O5": -0.67}, "mean_basin_volumes_Å3": {"C": 10.0, "H": 4.7, "O": 16.2, "N": 11.6}}, "structure": {"cell": {"a": 9.983, "b": 7.096, "c": 13.832, "beta": 92.54}, "sites": [["C", "4c", 0.1153, 0, 0.3981], ["C", "4c", 0.1229, 0.652, 0.1385], ["C", "4c", 0.1181, 0.4484, 0.6441], ["C", "4c", 0.1524, 0.8469, 0.3426], ["C", "4c", 0.1551, 0.6011, 0.5881], ["C", "4c", 0.1736, 0.157, 0.742], ["C", "4c", 0.2114, 0.1281, 0.433], ["C", "4c", 0.2138, 0.3195, 0.6795], ["C", "4c", 0.2252, 0.1741, 0.8478], ["H", "4c", 0.0109, 0.0196, 0.4142], ["H", "4c", 0.0138, 0.4287, 0.6612], ["H", "4c", 0.0437, 0.0393, 0.046], ["H", "4c", 0.0643, 0.1466, 0.7416], ["H", "4c", 0.0763, 0.7484, 0.3159], ["H", "4c", 0.0844, 0.3882, 0.8769], ["H", "4c", 0.0798, 0.6999, 0.5609], ["H", "4c", 0.0989, 0.7611, 0.9134], ["H", "4c", 0.1789, 0.3179, 0.1614], ["H", "4c", 0.179, 0.064, 0.89], ["H", "4c", 0.1829, 0.2477, 0.4764], ["H", "4c", 0.2062, 0.3525, 0.9625], ["H", "4c", 0.2105, 0.0229, 0.7145], ["H", "4c", 0.2385, 0.4666, 0.8605], ["O", "2a", 0, 0.1252, 0], ["O", "4c", 0.0553, 0.7941, 0.1133], ["O", "4c", 0.0765, 0.4901, 0.1543], ["O", "4c", 0.1967, 0.743, 0.9325], ["O", "4c", 0.2468, 0.2135, 0.1613], ["N", "4c", 0.1852, 0.3566, 0.8891]], "relaxed_in": "r²SCAN+rVV10", "starting_structure": "a measured one from the Crystallography Open Database"}, "ground_state": {"method": "r²SCAN+rVV10", "program": "our DFT code", "energy_above_hull_meV_per_atom": 223, "magnetic_order": "none"}, "run_times": {"this_property": ["Our DFT code, r²SCAN+rVV10 single point with Bader charges (57 atoms, 96 k-points): 35 s on 16 vCPUs (AMD EPYC)."]}}